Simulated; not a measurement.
{"formula": "CaMg6Zr", "space_group": "P4/mmm", "property": "Bader charges", "method": {"name": "r²SCAN, with Bader's analysis of the density", "program": "our DFT code", "known_error": "In our tests on over 100 crystals, our DFT code's and VASP's mean charges of an element differed by 0.01 e in the median, and by about 0.3 e at most, in perchlorates, where our DFT code's match a calculation with all the electrons."}, "notes": ["Sites are numbered by element in the order of the structure's list, and are given only where an element's atoms differ by 0.05 e or more.", "A Bader charge is not an oxidation state: in a salt it's usually smaller, and in an alloy it also counts how the atoms share the space.", "Our own script averages the atoms' charges, and gives any maximum of the density on a bond between two like atoms of a non-metal or metalloid to those atoms.", "Electrons between the atoms, as in an electride, count as an atom's unless the density has a maximum there.", "The remaining notes are on the crystal's structure and ground state.", "r²SCAN can give a metal moments that are too large, or that the real one lacks, and can choose the wrong order."], "caution": "The crystal's structure or ground state is in some doubt; see the notes after the results.", "values": {"mean_charges_e": {"Ca": 1.17, "Mg": 0.43, "Zr": -3.77}, "charges_of_unlike_sites_e": {"Mg1": 0.55, "Mg2": 0.37}, "mean_basin_volumes_Å3": {"Ca": 16.4, "Mg": 18.8, "Zr": 65.5}}, "structure": {"cell": {"a": 6.497, "c": 4.608}, "sites": [["Ca", "1a", 0, 0, 0], ["Mg", "2f", 0, 0.5, 0], ["Mg", "4k", 0.2629, 0.2629, 0.5], ["Zr", "1c", 0.5, 0.5, 0]], "relaxed_in": "r²SCAN", "starting_structure": "a calculated one from the Alexandria database"}, "ground_state": {"method": "r²SCAN", "program": "our DFT code", "energy_above_hull_meV_per_atom": 66, "magnetic_order": "antiferromagnetic"}, "notes_on_the_results": {"notes": ["The remaining notes are on the crystal's structure and ground state.", "Learned potentials relaxed some other structures of this formula and put them higher, and DFT didn't calculate them, so one may still be lower."]}, "run_times": {"this_property": ["Our DFT code, r²SCAN single point with Bader charges (16 atoms, 256 k-points, spin-polarised): 25 s on 16 vCPUs (AMD EPYC)."]}}